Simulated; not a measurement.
{"formula": "C2H5AgN2O5", "space_group": "P2_1", "property": "orbital make-up of the electronic states", "method": {"name": "r²SCAN+rVV10, with Löwdin's projections of the states", "program": "our DFT code", "known_error": "In our tests on 61 crystals, our DFT code and VASP agreed within 0.05 eV on a centre and 1 point on a share nine times in ten, but another choice of orbitals often changes a share by 10 to 60% of itself, and typically moves a centre by 0.1 eV, or by 0.3 for an early metal's d and 0.7 for a metal's p."}, "notes": ["Our DFT code projects the states on free atoms' orbitals, made orthogonal by Löwdin's method, and our own script averages over energy, so counts and shares are approximate.", "A shell's centre is the mean energy of the middle 80% of its filled states, over all its element's atoms, and its marks are the means around their 10% and 90% points. Its count includes its share of the bonds, so a formally empty shell has one too.", "What a shell has below the lowest energy that is counted, as in the 2s bands of N, O and F, is left out, so its count can be short.", "Energies are from the valence-band top, and states are counted down to −12 eV. A shell may have gaps between its marks, so its centre is a mean and needn't be a level. Weight in a distant band can pull a mark far out, and the centre too.", "The shares of the highest filled and the lowest empty state are means over any states that are degenerate with them. Those within 0.3 eV can differ, since a flatter band nearby can outweigh that state.", "The rest of the states lies in shells that aren't named, such as most elements' outer s, or in no orbital, as between the atoms. Most metals' empty p shells aren't projected on, so their neighbours' counts and shares take in part of that weight.", "The remaining notes are on the crystal's structure and ground state.", "r²SCAN+rVV10 puts Cu's and Ag's filled d levels too high, so such a compound's gap is typically 0.8 to 1.5 eV too narrow, and can close."], "structure": {"cell": {"a": 5.505, "b": 19.088, "c": 5.25, "beta": 99.97}, "sites": [["Ag", "2a", 0.1494, 0, 0.0994], ["Ag", "2a", 0.1959, 0.5343, 0.607], ["C", "2a", 0.3162, 0.09, 0.6126], ["C", "2a", 0.363, 0.4442, 0.1197], ["C", "2a", 0.4453, 0.9025, 0.7026], ["C", "2a", 0.4908, 0.6311, 0.2088], ["O", "2a", 0.0026, 0.8799, 0.3298], ["O", "2a", 0.0485, 0.6568, 0.8283], ["O", "2a", 0.109, 0.0815, 0.6768], ["O", "2a", 0.1557, 0.4529, 0.1838], ["O", "2a", 0.1627, 0.2285, 0.4452], ["O", "2a", 0.1768, 0.8066, 0.1023], ["O", "2a", 0.2235, 0.3114, 0.9428], ["O", "2a", 0.2384, 0.7296, 0.6143], ["O", "2a", 0.3852, 0.0642, 0.4148], ["O", "2a", 0.4327, 0.4706, 0.9233], ["N", "2a", -0.0138, 0.832, 0.1627], ["N", "2a", 0.0406, 0.7056, 0.6655], ["N", "2a", 0.4019, 0.1747, 0.9755], ["N", "2a", 0.4448, 0.3564, 0.473], ["H", "2a", 0.2649, 0.1496, 0.0525], ["H", "2a", 0.3094, 0.3809, 0.5549], ["H", "2a", 0.3187, 0.2191, 0.8891], ["H", "2a", 0.3209, 0.9392, 0.5852], ["H", "2a", 0.3579, 0.3144, 0.3743], ["H", "2a", 0.336, 0.8708, 0.8129], ["H", "2a", 0.3616, 0.5942, 0.0993], ["H", "2a", 0.3866, 0.6645, 0.3193], ["H", "2a", 0.4208, 0.8377, 0.3795], ["H", "2a", 0.4632, 0.6913, 0.8728]], "relaxed_in": "r²SCAN+rVV10", "starting_structure": "a measured one from the Crystallography Open Database"}, "values": {"filled_shells": {"Ag 4d": {"electrons_per_atom": 9.9, "centre_eV": -2.06, "lower_mark_eV": -3.5, "upper_mark_eV": -0.9}, "C 2p": {"electrons_per_atom": 2.3, "centre_eV": -6.45, "lower_mark_eV": -9.3, "upper_mark_eV": -3.4}, "O 2p": {"electrons_per_atom": 4.6, "centre_eV": -4.05, "lower_mark_eV": -8.7, "upper_mark_eV": -1.2}, "N 2p": {"electrons_per_atom": 2.8, "centre_eV": -8.19, "lower_mark_eV": -9.4, "upper_mark_eV": -5.6}, "H 1s": {"electrons_per_atom": 0.5, "centre_eV": -7.07, "lower_mark_eV": -9.7, "upper_mark_eV": -4.3}}, "shares_within_0.3_eV_of_the_valence_band_top_percent": {"Ag 4d": 60, "O 2p": 35, "C 2p": 1, "the rest": 3}, "shares_within_0.3_eV_of_the_conduction_band_bottom_percent": {"O 2p": 40, "N 2p": 26, "Ag 4d": 3, "H 1s": 3, "C 2p": 2, "the rest": 25}, "shares_of_the_highest_filled_state_percent": {"Ag 4d": 59, "O 2p": 36, "C 2p": 1, "the rest": 2}, "shares_of_the_lowest_empty_state_percent": {"O 2p": 34, "N 2p": 22, "Ag 4d": 5, "H 1s": 3, "C 2p": 1, "the rest": 35}}, "ground_state": {"method": "r²SCAN+rVV10", "program": "our DFT code", "energy_above_hull_meV_per_atom": 376, "magnetic_order": "none"}, "run_times": {"this_property": ["Our DFT code, r²SCAN+rVV10 single point with density of states (60 atoms, 75 k-points, 330-point k-mesh for the density of states): 3.1 min on 16 vCPUs (AMD EPYC)."]}}